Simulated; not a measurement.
{"formula": "La3Rh2Cu4", "space_group": "C2/m", "property": "plasma frequency and Fermi velocity", "method": {"name": "r²SCAN", "program": "The DFT code and BoltzTraP2 26.3.1", "known_error": "In our tests on 28 metals, its plasma frequencies missed the measured ones by 13% in the median and were mostly too high, most of all in the magnets Fe and FeSn, at 1.7 and 2.6 times the measured."}, "notes": ["BoltzTraP2 interpolated the bands from 7281 irreducible k-points. The sums over the Fermi surface are at 300 K, without spin–orbit coupling. The plasma frequency is Drude's, unscreened. All electrons are taken to have one mean free path λ, which isn't calculated. Correlations that make electrons heavier are left out."], "values": {"plasma_frequency_eV": 3.06, "rms_fermi_velocity_1e5_m_per_s": 4.06, "resistivity_times_mean_free_path_1e-16_ohm_m2": 22.3, "lowest_plasma_frequency_eV": 2.5, "highest_plasma_frequency_eV": 3.45, "resistivity_times_mean_free_path_along_best_axis_1e-16_ohm_m2": 17.4, "resistivity_times_mean_free_path_along_worst_axis_1e-16_ohm_m2": 34.3}, "structure": {"cell": {"a": 11.045, "b": 4.2, "c": 8.455, "beta": 107.48}, "sites": [["La", "2a", 0, 0, 0], ["La", "4i", 0.3229, 0, 0.3446], ["Rh", "4i", 0.388, 0, 0.7297], ["Cu", "4i", 0.0413, 0, 0.383], ["Cu", "4i", 0.2748, 0, 0.9469]], "relaxed_in": "r²SCAN", "starting_structure": "a calculated one from the Alexandria database"}, "ground_state": {"method": "r²SCAN", "program": "dft", "energy_above_hull_meV_per_atom": 52, "magnetic_order": "none"}, "notes_on_the_results": {"notes": ["The plasma frequency is 3.45 eV at 5° from [10−1], 3.16 along b and 2.50 at 21° from [101], with a root mean square of 3.06. On their own k-mesh, these sums have 0.45 states per eV and atom at the Fermi level.", "The resistivity times λ is 17.4 × 10⁻¹⁶ Ω m² at 3° from [10−1], 20.9 along b and 34.3 at 19° from [101], with a harmonic mean of 22.3."]}, "run_times": {"this_property": ["r²SCAN single point with band energies, 17 runs (9 atoms, 240 k-points): from 14 s (bands at 134 k-points) to 44 s (bands at 853 k-points) on 16 vCPUs, summing to 8.3 min.", "BoltzTraP2, band interpolation and Boltzmann transport, 4 runs (9 atoms, 6 bands): from 7 s (134 irreducible k-points) to 44 s (2,664 irreducible k-points) on 4 vCPUs (AMD EPYC), summing to 70 s.", "BoltzTraP2, band interpolation and Boltzmann transport (9 atoms, 6 bands, 7,281 irreducible k-points): 3.3 min on 32 vCPUs (AMD EPYC).", "Together these used 4.1 vCPU-hours."]}}